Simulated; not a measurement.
{"formula": "SrTiO3", "space_group": "Pm-3m", "property": "a dopant's or impurity's charge states, levels and formation energy", "of": {"defect": "interstitial Fe"}, "series": ["Guests between the atoms in SrTiO3 (Pm-3m)", "Fe between the atoms in different crystals"], "results": {"r²SCAN": {"method": {"name": "r²SCAN supercell at one k-point, searched from several starting structures in PBEsol, corrected for its size, and set against HSE06's band edges", "program": "VASP 6.6.1 for the supercells and the alignment of the band edges, and our DFT code for the host's permittivities, gap in HSE06 and competing phases, with our own scripts for the search, the relaxations and the size correction", "known_error": "As it's run here, against 10 measured levels of interstitials (all in Si or Ge), this method was 0.08 eV off on average, or 7% of the gap (18% at worst), where guessing mid-gap is 27% off. Any that it didn't find in the gap (2) count as at its edge. That passed our mark. The tests of the method as it's run here weren't blind: the calculation, and our rules for which values count, were refined after results on those cases had been seen, though nothing was fitted to them. Formation energies were checked only for 8 interstitial 3d metals in Si, and were 0.43 eV (16%) from measured ones on average, and mostly too low.", "formation_energies": "They are VASP's, and aren't shifted to our DFT code's, since no repeat in that code gave one. Only one of the host's elements is set by our DFT code's formation energy of the host. VASP's PAW files here are lighter, and on 247 binary compounds such files' formation energies differed from our DFT code's by 2% on average, but by up to 0.6 eV an ion in oxides."}, "values": {"stable_charges": null, "transition_levels": null, "formation_energy_with_fermi_level_at_valence_band_top_eV": null, "formation_energy_with_fermi_level_in_mid_gap_eV": null}}, "HSE06": {"method": {"name": "HSE06 supercell at one k-point, with the atoms relaxed from where r²SCAN left them after a search in PBEsol, and also from where the other hybrid did, and corrected for its size", "program": "Our DFT code, after the semilocal runs in VASP 6.6.1, with our own scripts for the search, the relaxations and the size correction", "known_error": "As it's run here, against 9 measured levels of interstitials (all in Si or Ge), this method was 0.13 eV off on average, or 12% of the gap (28% at worst), where guessing mid-gap is 26% off. Any that it didn't find in the gap (2) count as at its edge. That missed our pass mark, since it lacked over a fifth of the levels. It gave no value for 1 more. The tests of the method as it's run here weren't blind: the calculation, and our rules for which values count, were refined after results on those cases had been seen, though nothing was fitted to them."}, "values": {"stable_charges": null, "transition_levels": null}}, "DD-RSH-CAM": {"method": {"name": "DD-RSH-CAM supercell at one k-point, with the atoms relaxed from where r²SCAN left them after a search in PBEsol, and also from where the other hybrid did, and corrected for its size", "program": "Our DFT code, after the semilocal runs in VASP 6.6.1, with our own scripts for the search, the relaxations and the size correction", "known_error": "As it's run here, against 9 measured levels of interstitials (all in Si or Ge), this method was 0.23 eV off on average, or 20% of the gap (54% at worst), and mostly too high, where guessing mid-gap is 26% off. Any that it didn't find in the gap (2) count as at its edge. That missed our pass mark, since it lacked over a fifth of the levels. It gave no value for 1 more. The tests of the method as it's run here weren't blind: the calculation, and our rules for which values count, were refined after results on those cases had been seen, though nothing was fitted to them."}, "values": {"stable_charges": null, "transition_levels": null}}}, "explaining_quantities": {"about": "These are for the first supercell, and the charges that came out stable, except those whose energy is only an estimate. Each functional relaxes from the last one's structure, and stops once it's predicted to gain under 8 meV more (16 in r²SCAN, after its first step), so distances may be a few hundredths of an Å off its own minimum, or still the last one's. One k-point can split bonds that should be equal, by as much as 6% for a soft centre in a narrow gap, and so a splitting of that size doesn't show a real distortion. A guest's move off its site may be false too. Orbitals are Kohn–Sham ones at the supercell's one k-point, which misses the band edges, and count from that functional's own valence-band top with no correction for the cell's charge, so they aren't transition levels. The nearest atoms needn't all be bonded.", "host_band_edges_on_r²SCAN's_structure_with_the_mean_potentials_aligned": {"r²SCAN": {"valence_band_top_eV": 0.0, "conduction_band_bottom_eV": 2.24}, "HSE06": {"valence_band_top_eV": -0.7, "conduction_band_bottom_eV": 2.63}}, "r²SCAN": {"moments_and_shares": "within VASP's atomic spheres", "by_charge": {"+3": {"is_settled": false, "no_atom_moved_in_this_functional": true, "nearest_atoms_Å": {"O": [1.81, 1.81, 1.81, 1.81]}, "the_cell's_moment_μB": 3, "moment_on_the_guest_μB": 2.55, "highest_filled_orbital": {"eV": -0.2, "percent_on_the_guest": 63}, "lowest_empty_orbital": {"eV": 1.89, "percent_on_the_guest": 79}}, "+2": {"is_settled": false, "nearest_atoms_Å": {"O": [1.88, 1.88, 1.88, 1.88]}, "largest_move_of_a_host_atom_Å": 0.58, "the_cell's_moment_μB": 2, "moment_on_the_guest_μB": 1.91, "highest_filled_orbital": {"eV": 1.51, "percent_on_the_guest": 74}, "lowest_empty_orbital": {"eV": 2.54, "percent_on_the_guest": 20}}, "+1": {"is_settled": false, "nearest_atoms_Å": {"O": [1.89, 1.91, 1.95, 1.96]}, "largest_move_of_a_host_atom_Å": 0.53, "the_cell's_moment_μB": 1, "moment_on_the_guest_μB": 1.2, "highest_filled_orbital": {"eV": 2.0, "percent_on_the_guest": 79}, "lowest_empty_orbital": {"eV": 2.69, "percent_on_the_guest": 2}}}}, "HSE06": {"moments_and_shares": "Hirshfeld's and Voronoi's, in our DFT code", "by_charge": {"+4": {"is_settled": false, "nearest_atoms_Å": {"O": [1.8, 1.8, 1.8, 1.81]}, "largest_move_of_a_host_atom_Å": 0.62, "the_cell's_moment_μB": 4, "moment_on_the_guest_μB": 2.6, "highest_filled_orbital": {"eV": -0.31, "percent_on_the_guest": 1}, "lowest_empty_orbital": {"eV": 1.45, "percent_on_the_guest": 1}}, "+3": {"is_settled": false, "nearest_atoms_Å": {"O": [1.8, 1.81, 1.81, 1.81]}, "largest_move_of_a_host_atom_Å": 0.6, "the_cell's_moment_μB": 3, "moment_on_the_guest_μB": 2.59, "highest_filled_orbital": {"eV": -0.25, "percent_on_the_guest": 1}, "lowest_empty_orbital": {"eV": 3.63, "percent_on_the_guest": 25}}, "+2": {"is_settled": false, "nearest_atoms_Å": {"O": [1.88, 1.88, 1.88, 1.88]}, "largest_move_of_a_host_atom_Å": 0.6, "the_cell's_moment_μB": 2, "moment_on_the_guest_μB": 1.84, "highest_filled_orbital": {"eV": 1.04, "percent_on_the_guest": 71}, "lowest_empty_orbital": {"eV": 3.73, "percent_on_the_guest": 0}}, "+1": {"is_settled": false, "nearest_atoms_Å": {"O": [1.96, 1.96, 2.03, 2.04]}, "largest_move_of_a_host_atom_Å": 0.6, "the_cell's_moment_μB": 3, "moment_on_the_guest_μB": 3.1, "highest_filled_orbital": {"eV": 2.21, "percent_on_the_guest": 36}, "lowest_empty_orbital": {"eV": 3.85, "percent_on_the_guest": 0}}}}, "DD-RSH-CAM": {"moments_and_shares": "Hirshfeld's and Voronoi's, in our DFT code", "by_charge": {"+4": {"is_settled": false, "nearest_atoms_Å": {"O": [1.8, 1.8, 1.8, 1.81]}, "largest_move_of_a_host_atom_Å": 0.63, "the_cell's_moment_μB": 4, "moment_on_the_guest_μB": 2.8, "highest_filled_orbital": {"eV": -0.32, "percent_on_the_guest": 0}, "lowest_empty_orbital": {"eV": 2.84, "percent_on_the_guest": 0}}, "+3": {"is_settled": false, "nearest_atoms_Å": {"O": [1.8, 1.8, 1.8, 1.8]}, "largest_move_of_a_host_atom_Å": 0.61, "the_cell's_moment_μB": 3, "moment_on_the_guest_μB": 2.79, "highest_filled_orbital": {"eV": -0.25, "percent_on_the_guest": 0}, "lowest_empty_orbital": {"eV": 4.63, "percent_on_the_guest": 1}}, "+2": {"is_settled": false, "nearest_atoms_Å": {"O": [1.94, 1.94, 1.94, 1.94]}, "largest_move_of_a_host_atom_Å": 0.6, "the_cell's_moment_μB": 4, "moment_on_the_guest_μB": 3.58, "highest_filled_orbital": {"eV": 0.45, "percent_on_the_guest": 24}, "lowest_empty_orbital": {"eV": 4.61, "percent_on_the_guest": 2}}, "+1": {"is_settled": false, "nearest_atoms_Å": {"O": [1.94, 1.94, 1.97, 1.97]}, "largest_move_of_a_host_atom_Å": 0.62, "the_cell's_moment_μB": 3, "moment_on_the_guest_μB": 3.54, "highest_filled_orbital": {"eV": 2.26, "percent_on_the_guest": 3}, "lowest_empty_orbital": {"eV": 4.77, "percent_on_the_guest": 0}}, "0": {"is_settled": false, "nearest_atoms_Å": {"O": [1.96, 1.96, 1.96, 1.96]}, "largest_move_of_a_host_atom_Å": 0.62, "the_cell's_moment_μB": 2, "moment_on_the_guest_μB": 3.54, "highest_filled_orbital": {"eV": 2.47, "percent_on_the_guest": 0}, "lowest_empty_orbital": {"eV": 4.86, "percent_on_the_guest": 0}}}}}, "structure": {"host": {"relaxed_in": "r²SCAN", "relaxed_by": "our DFT code", "cell": {"a": 3.907}, "sites": [["Sr", "1a", 0, 0, 0], ["Ti", "1b", 0.5, 0.5, 0.5], ["O", "3c", 0, 0.5, 0.5]], "starting_structure": "a measured one from the Crystallography Open Database"}, "defect_in_r²SCAN": {"supercell_vectors_Å": [[3.907, 7.813, 3.907], [3.907, 3.907, -7.813], [-3.907, 7.813, -3.907]], "the_16_nearest_atoms_from_the_guest_by_charge_Å": {"+3, not settled": [["O", -0.07, -0.01, 1.81], ["O", 0.08, 0.0, -1.81], ["O", -0.02, 1.81, -0.01], ["O", 0.03, -1.81, 0.01], ["Sr", 2.53, 0.02, 0.03], ["Sr", -2.54, -0.03, -0.05], ["Ti", 0.01, 2.02, 2.02], ["Ti", -0.03, -2.03, -2.03], ["Ti", 0.01, -2.04, 2.03], ["Ti", -0.03, 2.03, -2.05], ["O", 1.97, 1.87, 1.89], ["O", -1.97, -1.87, -1.9], ["O", -1.97, 1.88, -1.99], ["O", 1.97, -1.89, 1.98], ["O", -1.94, 1.99, 1.95], ["O", 1.94, -1.98, -1.95]], "+2, not settled": [["O", -0.08, -0.03, 1.87], ["O", -0.05, 1.88, -0.05], ["O", 0.03, -1.88, -0.02], ["O", 0.08, -0.01, -1.88], ["Sr", 2.53, 0.0, -0.02], ["Sr", -2.53, -0.05, -0.09], ["Ti", 0.02, 1.95, 1.93], ["Ti", 0.0, -2.03, 1.95], ["Ti", -0.02, 1.97, -2.05], ["Ti", -0.03, -2.01, -2.03], ["O", 1.97, 1.84, 1.84], ["O", -1.97, -1.88, -1.92], ["O", -1.95, 1.96, 1.91], ["O", 1.98, -1.9, 1.95], ["O", -1.98, 1.86, -2.03], ["O", -1.99, -2.05, 1.87]], "+1, not settled": [["O", -0.06, -0.09, 1.89], ["O", 0.09, -0.06, -1.91], ["O", -0.03, 1.94, -0.15], ["O", 0.03, -1.96, -0.11], ["Sr", 2.47, -0.07, -0.15], ["Sr", -2.47, -0.13, -0.21], ["Ti", 0.01, 1.86, 1.78], ["Ti", 0.0, -2.07, 1.81], ["Ti", -0.01, 1.9, -2.12], ["Ti", -0.01, -2.05, -2.12], ["O", 1.98, 1.8, 1.74], ["O", -1.94, 1.91, 1.81], ["O", 1.99, -1.96, 1.85], ["O", -1.98, -2.12, 1.76], ["O", -1.97, 1.79, -2.13], ["O", -1.97, -1.93, -2.03]]}}}, "notes": {"on all the methods": ["The perfect crystal gains by a distortion that a defect or a carrier set off in another calculation, so it is probably unstable at 0 K. These numbers count from the undistorted form, and a state whose cell has taken up that distortion comes out too low.", "Charges from +4 to 0 were calculated, in a supercell of 60 atoms whose images lie 9.6 Å apart. There, at one mean-value k-point, away from Γ, VASP relaxed 24 defect structures with PBEsol, and then, with r²SCAN, the best at each charge that the defect held. A relaxation stops, often at its first step in the second functional, once it is predicted to gain under 4 meV more in the first or 8 meV in the second (16 after its first step), and that gain is counted. One that runs out of steps may have up to 50 meV left. The size correction (after Kumagai and Oba) uses a static permittivity taken as over 200. In our DFT code's perturbation theory with r²SCAN a polar vibration is imaginary, at 91i cm⁻¹, so the crystal has no static permittivity of its own, and that vibration is taken as real and very soft.", "Only its likeliest places were calculated, so a lower one may have been missed.", "A guest that takes a host atom's site, and leaves that atom between the others, can count as this defect too, but the search often misses such forms. The values aren't compared with those of the two as separate defects, which may cost less.", "Only the nearest neighbours are listed, so longer bonds may be left out.", "Every value leaves out spin–orbit coupling, which in r²SCAN narrows the host's gap by 0.02 eV (1%).", "The host was relaxed with its symmetry kept. On a coarser k-mesh that both codes took, VASP's gap with the supercell's PAW files differs from our DFT code's in HSE06 by −0.077 eV (−2.3%), and in DD-RSH-CAM by −0.089 eV (−2.1%). The conduction-band bottom is set by our DFT code's gap, so depths below it from VASP's cells would change by as much against VASP's own.", "DD-RSH-CAM's share of exact exchange comes from the electronic permittivity in r²SCAN, and wasn't made self-consistent. Fitted to the screening in the random-phase approximation on r²SCAN's bands, its inverse range is 1.43 Å⁻¹.", "The search can miss a lower structure. In the quickest 59 settled defects of a random sample, twelve further random starting structures at each charge that they held lowered the least energy at some Fermi level by over 0.1 eV in 8, in r²SCAN's first supercell, and by up to 1.3 eV (26% of that gap). This record's search had no such random structures.", "To scale any error here, 0.1 eV is 3% of this crystal's gap in HSE06. The tests and other runs of ours that the methods' notes cite mostly used earlier builds of the programs."], "on r²SCAN": ["The band edges are HSE06's, by our DFT code, 3.3 eV apart, with the top placed by VASP. Aligned by the mean electrostatic potential, HSE06's valence-band top lies 0.70 eV below r²SCAN's, and its conduction-band bottom 0.39 eV above r²SCAN's, whose gap is 2.24 eV with the supercell's settings. Unless it is said below, a deep level stays put while those edges move, so its depth changes by that edge's shift.", "The defect's levels aren't settled, since at a charge of +3 a run didn't finish or didn't settle.", "The study goes on without counting those runs of the defect, so none of the numbers below is settled. As the Fermi level rises through the gap, the defect's charge goes from +3 to +2, then +1, then 0. (+3/+2) lies 2.40 eV above the valence-band top and 0.93 eV below the conduction-band bottom. (+2/+1) lies 3.06 eV above the valence-band top and 0.27 eV below the conduction-band bottom. (+1/0) isn't settled: at a charge of 0, a further electron may well be held like the one before it, but this method can't show by how much. It isn't known whether the defect can turn negative.", "At a charge of +2, with two unpaired electrons and 91% of the atoms' spin on one Fe, it has 4 O at 1.88 Å. At a charge of +1, with one unpaired electron and 78% of the atoms' spin on one Fe, it has 4 O at 1.89 to 1.96 Å. At a charge of +3, with three unpaired electrons and 87% of the atoms' spin on one Fe, it has 4 O at 1.81 Å.", "Formation energy, not settled: 1.18 eV with the Fermi level in mid-gap (−3.82 eV at the valence-band top and 4.97 eV or less at the conduction-band bottom), under the conditions of growth that favour the defect most, with a chemical potential, counted from the element at 0 K, of 0.00 eV for Fe, in equilibrium with elemental Fe. Where the energy is below zero, the defect would form until it had moved the Fermi level.", "At a charge of +2 the defect can capture a hole from the valence-band top, which frees 2.40 eV. Its luminescence isn't settled, since its levels aren't, so these numbers are only for information. The atoms then move, by 1.3 amu^½ Å in mass-weighted distance, and give 0.92 eV to phonons, so the emission peaks at 1.48 eV. Of that relaxation, 0.35 eV is the correction for the cell's size, mostly for the ions' polarisation beyond it. The motion and its forces are only those within the cell. By the forces that set off that motion, the phonons' mean energy is 71 meV, and so the Huang–Rhys factor is 13. That makes the band 0.60 eV wide at half its height in the cold, and 0.64 eV at 300 K. The two states' parabolas cross 0.59 eV up, which is the classical barrier to capture without light. Any error in HSE06's gap passes into these energies.", "At a charge of +3 at least one starting structure didn't settle, or moved atoms too far out for this cell, and is left out. Where Fe has a partly filled d or f shell, its levels are less sure, since r²SCAN misplaces such a shell.", "These further numbers aren't settled. By r²SCAN's own states, at +4, +3, +2, +1 and 0, (+1/0) lies 0.22 eV inside the conduction band.", "The chemical potentials rest on energies at 0 K in r²SCAN, by our DFT code, of the elements, the host and any competing phases, each relaxed within its symmetry and searched for lower magnetic states in small cells. Those phases were picked from lists of known and predicted crystals by earlier calculations and learned potentials' estimates, so one may have been missed. Unmeasured cells that seem to be only the host with a little of the guest weren't counted."], "on HSE06": ["The defect's levels aren't settled, since at a charge of +3 a run didn't finish or didn't settle. The study goes on without counting those runs of the defect, so none of the numbers below is settled.", "Our DFT code then relaxed the perfect cell and ten of the defect's structures in HSE06, on the same lattice. The perfect cell's atoms hardly moved. The valence-band top is the perfect cell's highest level, moved by HSE06's step from its k-point to the true top, and the gap of 3.3 eV is HSE06's by our DFT code.", "At each structure's end our DFT code searched for a lower electronic state, with the net spin free. The atoms were held in that search, so it can miss a state that is lower only once they have moved. At a charge of 0 it found a state 0.22 eV lower, with a net moment of 2.0 μB, which isn't counted, since a carrier is in a band or a wide orbital there, which gains too much by exchange with itself in so small a cell.", "At a charge of +4 the defect was also relaxed from the structure and spin that it has in DD-RSH-CAM, which gave the state that counts, whose gain on relaxing is from there. At a charge of +2 the defect was also relaxed from the structure and spin that it has in DD-RSH-CAM, which gave no clearly lower state that it holds tightly. At a charge of +1 the defect was also relaxed from the structure and spin that it has in DD-RSH-CAM, which gave the state that counts, whose gain on relaxing is from there. At a charge of 0 the defect was also relaxed from the structure and spin that it has in DD-RSH-CAM, which gave no clearly lower state that it holds tightly.", "As the Fermi level rises through the gap, the defect's charge goes from +4 to +3, then +2, then +1, then 0. (+4/+3) lies 0.35 eV above the valence-band top and 2.98 eV below the conduction-band bottom. (+3/+2) lies 2.34 eV above the valence-band top and 0.99 eV below the conduction-band bottom. (+2/+1) lies 3.29 eV above the valence-band top and 0.04 eV below the conduction-band bottom. (+1/0) isn't settled: at a charge of 0, a further electron may well be held like the one before it, but this method can't show by how much. It isn't known whether the defect can turn negative.", "Counting from the valence-band top, the study from r²SCAN's energies, in the same gap, has (+3/+2) at 2.40 eV; (+2/+1) at 3.06 eV; (+1/0) not settled.", "At a charge of +2, with two unpaired electrons and 91% of the atoms' spin on one Fe, it has 4 O at 1.88 Å. At a charge of +3, with three unpaired electrons and 86% of the atoms' spin on one Fe, it has 4 O at 1.81 Å. At a charge of +1, with three unpaired electrons and 80% of the atoms' spin on one Fe, it has 4 O at 1.96 to 2.04 Å. At a charge of +4, with four unpaired electrons and 65% of the atoms' spin on one Fe, it has 4 O at 1.80 Å.", "The defect's own relaxation in HSE06 gained 0.03 eV at +4, 0.04 eV at +3, 0.03 eV at +2, 0.19 eV at +1 and 0.05 eV at 0.", "At a charge of +2 the defect can capture a hole from the valence-band top, which frees 2.34 eV. Its luminescence isn't settled, since its levels aren't, so these numbers are only for information. The atoms then move, by 1.3 amu^½ Å in mass-weighted distance, and give 0.99 eV to phonons, so the emission peaks at 1.35 eV. Of that relaxation, 0.34 eV is the correction for the cell's size, mostly for the ions' polarisation beyond it. The motion and its forces are only those within the cell. By the forces that set off that motion, the phonons' mean energy is 74 meV, and so the Huang–Rhys factor is 13. That makes the band 0.64 eV wide at half its height in the cold, and 0.67 eV at 300 K. The two states' parabolas cross 0.46 eV up, which is the classical barrier to capture without light. Any error in HSE06's gap passes into these energies.", "At a charge of +3 at least one starting structure didn't settle, or moved atoms too far out for this cell, and is left out. Where Fe has a partly filled d or f shell, its levels are less sure, since its starting structures and spins come from semilocal functionals, and a hybrid too can misplace such a shell.", "These further numbers aren't settled. By HSE06's own states, at +4, +3, +2, +1 and 0, (+1/0) lies 0.90 eV inside the conduction band."], "on DD-RSH-CAM": ["The defect's levels aren't settled, since at a charge of +3 a run didn't finish or didn't settle. The study goes on without counting those runs of the defect, so none of the numbers below is settled.", "Our DFT code then relaxed the perfect cell and nine of the defect's structures in DD-RSH-CAM, on the same lattice. The perfect cell's atoms hardly moved. The valence-band top is the perfect cell's highest level, moved by DD-RSH-CAM's step from its k-point to the true top, and the gap of 4.3 eV is DD-RSH-CAM's by our DFT code. DD-RSH-CAM's share of exact exchange falls from 100% at short range to 18% at long range, which is the inverse of the crystal's electronic permittivity, and is half way between at 0.3 Å. Where a band edge is made of d levels whose shell isn't full, DD-RSH-CAM's gap can be far too wide: by 1 to 3 eV in the monoxides from MnO to NiO (Liu et al., 2020, J. Phys.: Condens. Matter 32, 015502). In our tests it is 0.7 eV too wide in TiO₂, whose shell is empty, and in LiCoO₂, whose cobalt has no moment, it is 6.5 eV where HSE06 gives 4.2.", "At each structure's end our DFT code searched for a lower electronic state, with the net spin free. The atoms were held in that search, so it can miss a state that is lower only once they have moved. At a charge of +2 the state that counts is that search's, with four unpaired electrons, and lies 0.76 eV below the state with two unpaired electrons from which the search began, which is part of its gain on relaxing. At a charge of +1 the state that counts is that search's, with three unpaired electrons, and lies 0.89 eV below the state with one unpaired electron from which the search began, which is part of its gain on relaxing. At a charge of 0 the state that counts is that search's, with two unpaired electrons, and lies 3.18 eV below the state with no net spin from which the search began, which is part of its gain on relaxing.", "At a charge of +4 the defect was also relaxed from the structure and spin that it has in HSE06, which gave no clearly lower state that it holds tightly. At a charge of +2 the defect was also relaxed from the structure and spin that it has in HSE06, which gave no clearly lower state that it holds tightly. At a charge of +1 the defect was also relaxed from the structure and spin that it has in HSE06, which gave no clearly lower state that it holds tightly.", "As the Fermi level rises through the gap, the defect's charge goes from +4 to +3, then +2, then +1, then 0. (+4/+3) lies 0.99 eV above the valence-band top and 3.27 eV below the conduction-band bottom. (+3/+2) lies 2.19 eV above the valence-band top and 2.08 eV below the conduction-band bottom. (+2/+1) lies 3.92 eV above the valence-band top and 0.35 eV below the conduction-band bottom. (+1/0) lies 3.96 eV above the valence-band top and 0.31 eV below the conduction-band bottom.", "Counting from the valence-band top, the study from r²SCAN's energies, in HSE06's gap of 3.3 eV, has (+3/+2) at 2.40 eV; (+2/+1) at 3.06 eV; (+1/0) not settled. That puts (+3/+2) 0.93 eV and (+2/+1) 0.27 eV below HSE06's conduction-band bottom.", "At a charge of +2, with four unpaired electrons and 88% of the atoms' spin on one Fe, it has 4 O at 1.94 Å. At a charge of +3, with three unpaired electrons and 92% of the atoms' spin on one Fe, it has 4 O at 1.80 Å. At a charge of +1, with three unpaired electrons and 74% of the atoms' spin on one Fe, it has 4 O at 1.94 to 1.97 Å. At a charge of +4, with four unpaired electrons and 69% of the atoms' spin on one Fe, it has 4 O at 1.80 Å. At a charge of 0, with two unpaired electrons and 62% of the atoms' spin on one Fe, it has 4 O at 1.96 Å.", "The defect's own relaxation in DD-RSH-CAM gained 0.87 eV at +4, 0.09 eV at +3, 0.84 eV at +2, 1.57 eV at +1 and 3.27 eV at 0.", "At a charge of +2 the defect can capture a hole from the valence-band top, which frees 2.19 eV. Its luminescence isn't settled, since its levels aren't, so these numbers are only for information. The atoms then move, by 1.5 amu^½ Å in mass-weighted distance, and give 1.41 eV to phonons, so the emission peaks at 0.78 eV. Of that relaxation, 0.37 eV is the correction for the cell's size, mostly for the ions' polarisation beyond it. The motion and its forces are only those within the cell. By the forces that set off that motion, the phonons' mean energy is 67 meV, and so the Huang–Rhys factor is 21. That makes the band 0.72 eV wide at half its height in the cold, and 0.78 eV at 300 K. The two states' parabolas cross 0.11 eV up, which is the classical barrier to capture without light. Any error in DD-RSH-CAM's gap passes into these energies.", "At a charge of +3 at least one starting structure didn't settle, or moved atoms too far out for this cell, and is left out. Where Fe has a partly filled d or f shell, its levels are less sure, since its starting structures and spins come from semilocal functionals, and a hybrid too can misplace such a shell. No run was made at a negative charge, since the search stops where PBEsol shows no level of the defect's own for more electrons, so such a state isn't ruled out.", "No charge more positive than +4 was calculated, though it may reach one, so a level may be missing, and the formation energy too high."]}, "run_times": ["HSE06 single point, with a search for lower states, in our DFT code, 2 runs (60 to 61 atoms): 207 to 353 s each on 8 vCPUs (AMD EPYC, Intel Xeon).", "HSE06 relaxation, with a search for lower states, in our DFT code, 12 runs (60 to 61 atoms): 83 to 3,254 s each on 8 vCPUs (AMD EPYC, Intel Xeon).", "HSE06 band edges of the host in our DFT code (5 atoms): 6 s on 16 vCPUs (AMD EPYC).", "DD-RSH-CAM single point, with a search for lower states, in our DFT code, 2 runs (60 to 61 atoms): 386 to 1,017 s each on 8 vCPUs (AMD EPYC, Intel Xeon).", "DD-RSH-CAM relaxation, with a search for lower states, in our DFT code, 10 runs (60 to 61 atoms): 120 to 11,605 s each on 8 vCPUs (AMD EPYC, Intel Xeon).", "DD-RSH-CAM band edges of the host in our DFT code (5 atoms): 7 s on 16 vCPUs (AMD EPYC)."]}